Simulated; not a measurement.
{"formula": "Sc2CrRh9", "space_group": "P4/mmm", "property": "altermagnetism and spin splitting", "method": {"name": "r²SCAN", "program": "dft", "known_error": "Its classing of a given order agreed with a second analysis for all 137 antiferromagnets in our tests, so it is as sure as the calculated order and structure."}, "notes": ["In the calculated order, spins are opposed in all of the Cr–Cr pairs at 3.85 Å and in none at 5.45 Å. The real crystal's pattern can be another.", "The remaining notes are on the crystal's structure and ground state.", "r²SCAN puts the magnetic metals Cr, Fe and Co too low in energy beside many of their compounds, so one that has been made can seem unstable, most of all where that element is among its competing phases.", "r²SCAN can give a metal moments that are too large, or that the real one lacks, and can choose the wrong order."], "values": {"is_altermagnet": false, "largest_spin_moment_within_a_sphere_μB": 2.69}, "structure": {"cell": {"a": 3.852, "c": 11.632}, "sites": [["Sc", "2g", 0, 0, 0.3328], ["Cr", "1a", 0, 0, 0], ["Rh", "1c", 0.5, 0.5, 0], ["Rh", "2e", 0, 0.5, 0.5], ["Rh", "2h", 0.5, 0.5, 0.3293], ["Rh", "4i", 0, 0.5, 0.1569]], "relaxed_in": "r²SCAN", "starting_structure": "a calculated one from the Alexandria database"}, "ground_state": {"method": "r²SCAN", "program": "dft", "energy_above_hull_meV_per_atom": 8, "magnetic_order": "antiferromagnetic"}, "notes_on_the_results": {"notes": ["It isn't an altermagnet, since a translation takes one spin's atoms to the other's, which makes the two spins' bands the same at every k-point. None of the orders that were searched is one."]}}